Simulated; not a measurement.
{"formula": "C22H12S", "space_group": "P2_1", "property": "Bader charges", "method": {"name": "r²SCAN+rVV10, with Bader's analysis of the density", "program": "our DFT code", "known_error": "In our tests on over 100 crystals, our DFT code's and VASP's mean charges of an element differed by 0.01 e in the median, and by about 0.3 e at most, in perchlorates, where our DFT code's match a calculation with all the electrons."}, "notes": ["Sites are numbered by element in the order of the structure's list, and are given only where an element's atoms differ by 0.05 e or more.", "A Bader charge is not an oxidation state: in a salt it's usually smaller, and in an alloy it also counts how the atoms share the space.", "Our own script averages the atoms' charges, and gives any maximum of the density on a bond between two like atoms of a non-metal or metalloid to those atoms.", "The remaining notes are on the crystal's structure and ground state.", "In a crystal of molecules, the gap in r²SCAN+rVV10 was typically 35 to 45% narrower than by G₀W₀ in our tests."], "values": {"mean_charges_e": {"C": -0.03, "H": 0.04, "S": 0.2}, "charges_of_unlike_sites_e": {"C1": -0.04, "C2": 0.0, "C3": 0.02, "C4": -0.2, "C5": 0.0, "C6": 0.0, "C7": -0.2, "C8": -0.04, "C9": 0.0, "C10": -0.02, "C11": 0.0, "C12": -0.02, "C13": -0.03, "C14": 0.03, "C15": -0.04, "C16": 0.0, "C17": -0.02, "C18": -0.03, "C19": -0.03, "C20": -0.04, "C21": -0.04, "C22": -0.03}, "mean_basin_volumes_Å3": {"C": 10.3, "H": 6.4, "S": 25.3}}, "structure": {"cell": {"a": 8.196, "b": 3.794, "c": 21.163, "beta": 91.56}, "sites": [["C", "2a", 0.0249, -0.008, 0.0786], ["C", "2a", 0.0308, 0.7628, 0.7989], ["C", "2a", 0.0583, 0.8996, 0.737], ["C", "2a", 0.0752, 0.3996, 0.3062], ["C", "2a", 0.1253, 0.1326, 0.1846], ["C", "2a", 0.1336, 0.6159, 0.9066], ["C", "2a", 0.1343, 0.1921, 0.6098], ["C", "2a", 0.1489, 0, 0.1225], ["C", "2a", 0.1595, 0.7528, 0.8451], ["C", "2a", 0.1717, 0.3244, 0.5502], ["C", "2a", 0.2185, 0.029, 0.7219], ["C", "2a", 0.2281, 0.2705, 0.2896], ["C", "2a", 0.2527, 0.1383, 0.23], ["C", "2a", 0.2526, 0.1734, 0.659], ["C", "2a", 0.2647, 0.6039, 0.9505], ["C", "2a", 0.3162, 0.8784, 0.8294], ["C", "2a", 0.3266, 0.4456, 0.5381], ["C", "2a", 0.3398, 0.0123, 0.7678], ["C", "2a", 0.4087, 0.3003, 0.6448], ["C", "2a", 0.4178, 0.725, 0.9344], ["C", "2a", 0.4435, 0.8635, 0.8748], ["C", "2a", 0.4459, 0.4344, 0.5862], ["H", "2a", 0.0444, 0.8892, 0.0316], ["H", "2a", 0.0772, 0.3306, 0.5133], ["H", "2a", 0.2449, 0.4921, 0.9969], ["H", "2a", 0.2693, 0.9044, 0.111], ["H", "2a", 0.3274, 0.276, 0.3245], ["H", "2a", 0.3718, 0.0395, 0.2176], ["H", "2a", 0.354, 0.5497, 0.4919], ["H", "2a", 0.4318, 0.0304, 0.4221], ["H", "2a", 0.4617, 0.103, 0.7582], ["H", "2a", 0.4369, 0.4604, 0.1373], ["H", "2a", 0.5046, 0.2953, 0.681], ["H", "2a", 0.5186, 0.7084, 0.9685], ["S", "2a", 0.0671, 0.5558, 0.3832]], "relaxed_in": "r²SCAN+rVV10", "starting_structure": "a measured one from the Crystallography Open Database"}, "ground_state": {"method": "r²SCAN+rVV10", "program": "our DFT code", "energy_above_hull_meV_per_atom": 143, "magnetic_order": "none"}, "notes_on_the_results": {"notes": ["The remaining notes are on the crystal's structure and ground state.", "Its volume ends 6% smaller than in the measured structure from which it began. The calculation leaves out thermal and zero-point expansion."]}, "run_times": {"this_property": ["Our DFT code, r²SCAN+rVV10 single point with Bader charges (70 atoms, 64 k-points): 34 s on 16 vCPUs (AMD EPYC)."]}}